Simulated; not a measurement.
{"formula": "Cu6GaGe", "space_group": "P-6m2", "property": "relaxed structure and formation energy", "method": {"name": "r²SCAN", "program": "dft", "known_error": "On alloys and other crystals with few anions or none in our tests, it missed measured formation enthalpies by 0.05 eV per atom and volumes by 1.5% on average. Its competing phases and elements may have used any of our builds. Put on one zero, their energies agreed within 0.13 meV per atom in nine of ten, but about one magnetic run in fifty ended in another state."}, "notes": ["A learned potential took the relaxation's first steps, and DFT finished it. No distortion of lower symmetry was looked for, except any that an order of spins or orbitals brings, so the crystal may be unstable against one.", "The hull is built from a list of measured and predicted phases of these elements, in the same method. Most of those were relaxed by a learned potential and then loosely by DFT, which in a few left the potential's cell as it was.", "In our tests the cohesive energies of 22 transition metals missed by 0.4 eV per atom on average, and a compound carries its elements' errors in proportion.", "The states at the Fermi level are averaged over about 0.1 eV.", "A label such as Cu1 counts that element's sites, in the structure's order.", "The formation energy is relative to fcc Cu, α-Ga and diamond Ge."], "structure": {"cell": {"a": 5.212, "c": 4.169}, "sites": [["Cu", "3j", 0.5021, 0.4979, 0], ["Cu", "3k", 0.8321, 0.1679, 0.5], ["Ga", "1a", 0, 0, 0], ["Ge", "1d", "1/3", "2/3", 0.5]], "relaxed_in": "r²SCAN", "before_relaxation": {"source": "a calculated one from the Alexandria database", "space_group": "P-6m2", "cell": {"a": 5.305, "c": 4.19}, "sites": [["Cu", "3j", 0.5021, 0.4979, 0], ["Cu", "3k", 0.8322, 0.1678, 0.5], ["Ga", "1a", 0, 0, 0], ["Ge", "1d", "1/3", "2/3", 0.5]]}}, "values": {"formation_energy_eV_per_atom": -0.04, "energy_above_hull_meV_per_atom": 16, "cohesive_energy_eV_per_atom": 3.8, "band_gap_eV": 0.0, "states_at_fermi_level_per_eV_per_atom": 0.3, "unenhanced_sommerfeld_coefficient_mJ_per_K2_per_mol_of_atoms": 0.71, "density_g_per_cm3": 8.87, "volume_Å3_per_atom": 12.26, "magnetic_order": "none", "dimensions_of_bonding": 3, "is_polar": false, "nearest_neighbours_Å": {"Cu–Cu": 2.56, "Cu–Ga": 2.58, "Cu–Ge": 2.58}, "neighbours": {"Cu1": "8 Cu (4 at 2.56, 2 at 2.57 and 2 at 2.64 Å), 2 Ge at 2.58 Å and 2 Ga at 2.61 Å [anticuboctahedron]", "Cu2": "8 Cu (4 at 2.56, 2 at 2.59 and 2 at 2.62 Å), 2 Ga at 2.58 Å and 2 Ge at 2.61 Å [anticuboctahedron]", "Ga": "12 Cu (6 at 2.58 and 6 at 2.61 Å) [anticuboctahedron]", "Ge": "12 Cu (6 at 2.58 and 6 at 2.61 Å) [anticuboctahedron]"}, "shortest_distances_of_other_pairs_Å": {"Ga–Ge": 3.66}, "lowest_mixture_of_other_formulas": [{"formula": "Cu5Ga", "space_group": "P-62m", "share_of_atoms": 0.75, "formation_energy_eV_per_atom": -0.075, "structure_is_by_analogy": true}, {"formula": "Cu", "share_of_atoms": 0.125}, {"formula": "Ge", "share_of_atoms": 0.125}], "energy_above_that_mixture_meV_per_atom": 16}, "notes_on_the_results": {"notes": ["Another structure of this formula, one built by analogy with a form of Cu₆AlGe, in space group Pmm2, lies 4 meV per atom below the crystal, which counts as a tie, and has nearly the same volume.", "The relaxed crystal is itself among the listed phases, one from Alexandria.", "No lower state came from starting with parallel spins."]}, "run_times": {"relaxation_and_ground_state": ["The learned potential PET-MAD, first guess at the structure, which DFT may not use (8 atoms): 10 s on 4 vCPUs (Intel Xeon).", "r²SCAN single point, 5 runs (8 atoms): from 4 s (441 k-points, light settings) to 16 s (1,200 k-points) on 4 vCPUs, summing to 58 s.", "r²SCAN relaxation, 2 runs (8 atoms, 5 steps): 11 s (441 k-points) and 22 s (1,200 k-points) on 4 vCPUs.", "r²SCAN single point with band energies (8 atoms, 640 k-points, bands at 209 k-points): 19 s on 4 vCPUs (AMD EPYC 9R45).", "Together these used 8.0 vCPU-minutes."]}}